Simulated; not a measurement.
{"formula": "Ba8Bi4H2O", "space_group": "I4/mmm", "property": "effective masses", "method": {"name": "r²SCAN+rVV10 without spin–orbit coupling or phonons, as the bare bands' conductivity masses, averaged over each edge's carriers at 300 K", "program": "The DFT code and BoltzTraP2 26.3.1", "known_error": "In our tests on two lead chalcogenides, of whose gaps spin–orbit coupling takes much, masses without it were about four times the measured ones or more."}, "notes": ["A carrier's mass is the harmonic mean over directions.", "The distance to the next band is the least at one k-point, among the states within 0.1 eV of the edge.", "Coordinates of k are in the reciprocal axes of the conventional cell.", "The remaining notes are on the crystal's structure and ground state.", "The ground state's two gaps alone don't show whether spin–orbit coupling has inverted the bands.", "Without spin–orbit coupling, the gap in r²SCAN+rVV10 of a compound of Pb, Bi or Po can be far wider than the real one, as it is in PbTe and Bi₂Te₃.", "With spin–orbit coupling a gap in r²SCAN+rVV10 is usually too narrow, unless the bands are inverted, so it needn't be nearer the real one than the gap without."], "caution": "Some of these results are doubtful; see the notes after them.", "structure": {"cell": {"a": 5.225, "c": 38.235}, "sites": [["Ba", "4c", 0, 0.5, 0], ["Ba", "4d", 0, 0.5, 0.25], ["Ba", "4e", 0, 0, 0.084], ["Ba", "4e", 0, 0, 0.3403], ["Bi", "4e", 0, 0, 0.1795], ["Bi", "4e", 0, 0, 0.4328], ["O", "2a", 0, 0, 0], ["H", "4e", 0, 0, 0.271]], "relaxed_in": "r²SCAN+rVV10", "starting_structure": "a calculated one from the Materials Project"}, "values": {"electron_mass_mₑ": 0.27, "electron_masses_by_direction_mₑ": {"in the ab plane": 0.19, "along c": 2.1}, "electron_density_of_states_mass_mₑ": 0.33, "effective_density_of_conduction_states_at_300_K_per_cm3": 4.8e+18, "conduction_bottom_at": "zone-boundary point k = (0, 0, 1)", "distance_to_the_next_conduction_band_eV": 0.05, "hole_mass_mₑ": 0.4, "hole_masses_by_direction_mₑ": {"in the ab plane": 0.27, "along c": 13}, "hole_density_of_states_mass_mₑ": 1.0, "effective_density_of_valence_states_at_300_K_per_cm3": 2.6e+19, "valence_top_at": "zone-boundary point k = (0, 0, 1)", "distance_to_the_next_valence_band_eV": 0.0}, "ground_state": {"method": "r²SCAN+rVV10", "program": "dft", "energy_above_hull_meV_per_atom": 6, "magnetic_order": "none"}, "notes_on_the_results": {"notes": ["Spin–orbit coupling, which is left out, takes much of HSE06's gap, so the real masses may be far from these, and even several times lighter.", "Two bands meet at the valence top.", "Spin–orbit coupling may invert these bands, which would make these masses false."]}, "run_times": {"this_property": ["r²SCAN+rVV10 single point with band energies, 6 runs (15 atoms, 49 k-points): from 14 s (bands at 64 k-points) to 55 s (bands at 320 k-points) on 16 vCPUs (AMD EPYC), summing to 2.9 min.", "BoltzTraP2, band interpolation and Boltzmann transport (15 atoms, 9 bands, 283 irreducible k-points): 7 s on 4 vCPUs (AMD EPYC).", "Together these used 46 vCPU-minutes."]}}